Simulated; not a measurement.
{"subject": "A step of wet etching: the Si–N bond of Si(NH₂)(OH)₂–NH₂, attacked in water by two HF, with 3 further water molecules", "context": "The cluster is a free molecule that stands for one site of silicon nitride, with no lattice to hold it. The etchant is met in concentrated HF. Clusters and etchants are crossed systematically, so this needn't be a workable etch, and one step's rate isn't a film's etch rate.", "cluster_smiles": "N[Si:1](O)(O)[NH2:2]", "etchant_smiles": "[FH:3].F", "numbered_atoms": "1 is the centre, 2 leaves it, and 3 or an atom like it attacks. Protons on N, O, S and halogens are free to move, so the names are of the starting forms.", "total_charge": 0, "method": {"search": "A learned potential (OrbMol-v2), with a correction for the solvent that we fitted to DFT, searched at random for the complexes, intermediates and saddles, with protons passing directly or by way of the other molecules. It kept only paths on which the named etchant breaks the named bond, though a water may bind the centre too, and which leave the cluster's other bonds whole. So an attack by another of the molecules, on another bond or on a capping group may be faster. Most of that search ran on a quicker network that we taught to copy the potential, which then refined the lowest. All structures are closed shells, so no path by way of radicals, or of the solid's own electrons and holes, was searched.", "structures_and_vibrations": "B3LYP-D4 in PySCF, in a C-PCM continuum of water with SMD's radii (but at least 2 Å for metals), then converged the lowest candidates, followed each saddle downhill to both its ends by relaxations in short steps, and gave the vibrations, by differences of its forces. Its basis is def2-SVP on H to F, and def2-TZVP on heavier atoms without the main groups' f functions, with diffuse functions on N, chalcogens and halogens. Every structure, vibration and energy here is from DFT or beyond. ", "energies": "Final energies are single points by PySCF, in the def2-TZVPD basis with density fitting, in SMD's continuum of water at 25 °C, with SMD18's radii for Br and I and at least 2 Å for each metal. Elements past Kr have def2's scalar-relativistic core potentials, and there is no other relativity, no spin–orbit coupling and no counterpoise correction. The second continuum is C-PCM, with 1.2 times the van der Waals radii (1.32 Å for H, and at least 2.4 Å for metals) and no surface tensions. The values in a vacuum are on the same structures. There most ions with two or more negative charges don't bind their last electrons, which only the basis holds in. CCSD(T) is a composite estimate of its basis limit in a vacuum, with ωB97M-V's solvation energy added: Hartree–Fock in quadruple zeta, MP2's correlation extrapolated from triple and quadruple zeta (both by PySCF), and Psi4's DLPNO-CCSD(T) less its local MP2 in triple zeta, with its normal cut-offs, but for a tight one on pairs and looser ones on triples. The bases are jun-cc-pV(n+d)Z for H, B to F and Al to Cl, cc-pwCVnZ for the d block, and aug-cc-pwCVnZ less its highest diffuse shell for the heavier p block, with core potentials from Cu on. The d block's outer cores and the heavier p block's d shells are correlated, and other cores are frozen. On 14 small reactions of ours, the local approximation was 0.014 eV (0.6% of their mean size) from canonical CCSD(T) on average, and at most 0.04 eV (3%), and bound every complex a little too weakly.", "charges_and_bond_orders": "Charges, Wiberg's bond orders (both in intrinsic atomic orbitals) and frontier levels are ωB97M-V's in SMD. Atoms are numbered by their lines in that point's own structure, and angles are in degrees.", "free_energies": "A free energy adds to each method's energy the zero-point and thermal terms of a rigid rotor and harmonic oscillator, with Grimme's free-rotor entropy for soft modes, at 1 mol/L. Each state is the lowest arrangement that was found for it, with no symmetry number or entropy of conformers, so values are for one bond. Changes of conformer and of hydrogen bonds, the moves of protons away from an intermediate's centre or within the reactants' and products' complexes, and a metal's uptake of water are all taken to be fast.", "barriers_and_rates": "The barrier is the largest rise in free energy along the path, from the separate reactants, their complex, or any intermediate that is reached before that rise's top. B3LYP-D4, with estimated thermal terms, judges which minima off the path are so reached. But where such a minimum seemed deep enough to raise the barrier, and its way in lay within about 30 kJ/mol of that top, ωB97M-V at 25 °C settles it for all methods. Every method's barrier is along the path that is lowest by ωB97M-V, which needn't be its own lowest. Rates are Eyring's, with no tunnelling or recrossing. The continuum is that of pure water at 25 °C at every temperature, which is a rough stand-in for a hot or concentrated bath, and its own entropy is counted in the energy. Bringing molecules together costs a gas's entropy here, so a barrier from the separate reactants probably grows too fast with temperature, by roughly 15 kJ/mol in 100 K, and these rates give no reliable activation energy."}, "known_errors": "These calculations missed their check against measurements, in every method. On 31 measured rates of molecules in water, ωB97M-V's barriers are 13 kJ/mol (17%) off on average, which is over a hundredfold in rate. It orders 49 of 53 clearly different pairs of molecules' rates rightly, but its differences are about as far off as the measured ones are large. Against 19 etch rates of Si, Ge and their compounds, each taken as one site's barrier, it's 27 kJ/mol (30%) off, and orders only 16 of 21 clear pairs rightly, so it doesn't predict selectivities. Its 22 activation energies are 30 kJ/mol (51%) too low on average. No molecule tested an oxidation, fluoride's attack on Si, or any bond of Si or Ge but Si–O, and nothing tested HfO₂, ZrO₂, a low-k film or any III–V compound but AlN. For Si–N bonds, ωB97M-V's barriers are 38 kJ/mol (40%) too low on average against six etch rates of silicon nitride, and they wrongly make it faster than silica in dilute HF. In our own tests, three new searches in place of the one, with an earlier and less thorough way of following them up, moved 102 barriers by 4 kJ/mol (6%) on average, 13 of them by over 10, and by at most 26. Converging and vibrating the structures again in a triple-zeta basis on every atom moved 21 smaller cases' barriers by 1.2 kJ/mol (1.4%) on average, and by at most 4. The forces leave out the grid's response. Adding it, on a finer grid, moved 34 structures' free energies by 0.3 kJ/mol on average (0.4% of a typical barrier), and by at most 3.", "separate_reactants": {"about": "The zero of every level is the cluster alone at 1 mol/L, and the etchant together with its waters at 1 mol/L, each in the continuum. That leaves out the coming together of HF and HF from a dilute bath, whose free energy is +4 kJ/mol by ωB97M-V at 1 mol/L, from three waters round each.", "cluster": {"centre": "Si2", "centre's_charge": 1.85, "centre's_neighbours": [{"atoms": "Si2–N3", "group": "NH₂, which leaves", "length_ang": 1.702, "bond_order": 0.83, "charge": -1.07, "hydrogen_bonds_accepted": 0}, {"atoms": "Si2–N1", "group": "NH₂", "length_ang": 1.699, "bond_order": 0.83, "charge": -1.06, "hydrogen_bonds_accepted": 0, "angle_from_the_leaving_atom": 107}, {"atoms": "Si2–O4", "group": "OH", "length_ang": 1.661, "bond_order": 0.71, "charge": -0.93, "hydrogen_bonds_accepted": 0, "angle_from_the_leaving_atom": 106}, {"atoms": "Si2–O5", "group": "OH", "length_ang": 1.656, "bond_order": 0.71, "charge": -0.93, "hydrogen_bonds_accepted": 0, "angle_from_the_leaving_atom": 119}], "highest_filled_eV": -9.861, "lowest_empty_eV": 0.706}, "etchant_with_its_waters": {"molecules": "2 HF + 3 H₂O", "highest_filled_eV": -11.835}}, "mechanism": "associative: the centre takes a new group, and the bond breaks afterwards", "lowest_path_found": [{"point": "the reactants' complex", "molecules": "SiH₇N₂O₂⁺ + HF₂⁻ + 3 H₂O", "free_energy_at_25_C_kJ_per_mol": {"ωB97M-V": -12.5, "PBE0-D3(BJ)": -16.5, "r²SCAN-D4": -18.7, "LC-ωPBE-D3(BJ)": -12.5, "CCSD(T)": -8.9, "ωB97M-V in C-PCM": -12.4}, "energy_without_thermal_terms_by_ωB97M-V_kJ_per_mol": -77.7, "centre": "Si2", "centre's_charge": 1.89, "centre's_neighbours": [{"atoms": "Si2–N5", "group": "NH₃, which leaves", "length_ang": 1.841, "bond_order": 0.53, "charge": -0.82, "hydrogen_bonds_accepted": 0}, {"atoms": "Si2–N1", "group": "NH₂", "length_ang": 1.679, "bond_order": 0.88, "charge": -1.06, "hydrogen_bonds_accepted": 0, "angle_from_the_leaving_atom": 111}, {"atoms": "Si2–O3", "group": "OH", "length_ang": 1.624, "bond_order": 0.8, "charge": -0.93, "hydrogen_bonds_accepted": 0, "angle_from_the_leaving_atom": 104}, {"atoms": "Si2–O4", "group": "OH", "length_ang": 1.618, "bond_order": 0.81, "charge": -0.93, "hydrogen_bonds_accepted": 0, "angle_from_the_leaving_atom": 105}]}, {"point": "saddle 1", "what": "Between the two ends of its descents, Si2–F7 forms.", "unstable_mode_per_cm": "98i", "that_mode_mostly_changes": ["Si2–F7"], "free_energy_at_25_C_kJ_per_mol": {"ωB97M-V": 1.3, "PBE0-D3(BJ)": 3.4, "r²SCAN-D4": -3.3, "LC-ωPBE-D3(BJ)": 2.7, "CCSD(T)": 7.6, "ωB97M-V in C-PCM": 1.5}, "energy_without_thermal_terms_by_ωB97M-V_kJ_per_mol": -58.6, "centre": "Si2", "centre's_charge": 1.86, "centre's_neighbours": [{"atoms": "Si2–N5", "group": "NH₃, which leaves", "length_ang": 1.849, "bond_order": 0.54, "charge": -0.79, "hydrogen_bonds_accepted": 0}, {"atoms": "Si2–N1", "group": "NH₂", "length_ang": 1.686, "bond_order": 0.87, "charge": -1.05, "hydrogen_bonds_accepted": 0, "angle_from_the_leaving_atom": 101}, {"atoms": "Si2–O3", "group": "OH", "length_ang": 1.632, "bond_order": 0.76, "charge": -0.9, "hydrogen_bonds_accepted": 1, "angle_from_the_leaving_atom": 100}, {"atoms": "Si2–O4", "group": "OH", "length_ang": 1.639, "bond_order": 0.76, "charge": -0.91, "hydrogen_bonds_accepted": 0, "angle_from_the_leaving_atom": 96}, {"atoms": "Si2–F7", "group": "F", "length_ang": 2.453, "bond_order": 0.13, "charge": -0.63, "hydrogen_bonds_accepted": 1, "angle_from_the_leaving_atom": 172}]}, {"point": "intermediate 1", "what": "an adduct", "molecules": "SiH₇N₂O₂F + HF + 3 H₂O", "free_energy_at_25_C_kJ_per_mol": {"ωB97M-V": -48.4, "PBE0-D3(BJ)": -47.4, "r²SCAN-D4": -55.3, "LC-ωPBE-D3(BJ)": -47.7, "CCSD(T)": -47.8, "ωB97M-V in C-PCM": -44.9}, "energy_without_thermal_terms_by_ωB97M-V_kJ_per_mol": -123.8, "centre": "Si2", "centre's_charge": 1.86, "centre's_neighbours": [{"atoms": "Si2–N5", "group": "NH₃, which leaves", "length_ang": 1.943, "bond_order": 0.44, "charge": -0.78, "hydrogen_bonds_accepted": 0}, {"atoms": "Si2–N1", "group": "NH₂", "length_ang": 1.747, "bond_order": 0.73, "charge": -1.01, "hydrogen_bonds_accepted": 1, "angle_from_the_leaving_atom": 91}, {"atoms": "Si2–O3", "group": "OH", "length_ang": 1.671, "bond_order": 0.71, "charge": -0.92, "hydrogen_bonds_accepted": 0, "angle_from_the_leaving_atom": 88}, {"atoms": "Si2–O4", "group": "OH", "length_ang": 1.673, "bond_order": 0.71, "charge": -0.92, "hydrogen_bonds_accepted": 0, "angle_from_the_leaving_atom": 86}, {"atoms": "Si2–F7", "group": "F", "length_ang": 1.742, "bond_order": 0.47, "charge": -0.62, "hydrogen_bonds_accepted": 1, "angle_from_the_leaving_atom": 178}]}, {"point": "saddle 2", "what": "Between the two ends of its descents, H21 moves from O9 to N1 and H22 moves from F6 to O9.", "unstable_mode_per_cm": "848i", "that_mode_mostly_changes": ["N1–H21", "O9–H21"], "free_energy_at_25_C_kJ_per_mol": {"ωB97M-V": -38.5, "PBE0-D3(BJ)": -43.8, "r²SCAN-D4": -55.5, "LC-ωPBE-D3(BJ)": -42.0, "CCSD(T)": -33.9, "ωB97M-V in C-PCM": -33.9}, "energy_without_thermal_terms_by_ωB97M-V_kJ_per_mol": -109.8, "centre": "Si2", "centre's_charge": 1.88, "centre's_neighbours": [{"atoms": "Si2–N5", "group": "NH₃, which leaves", "length_ang": 1.967, "bond_order": 0.42, "charge": -0.77, "hydrogen_bonds_accepted": 0}, {"atoms": "Si2–N1", "group": "NH₂", "length_ang": 1.787, "bond_order": 0.64, "charge": -0.93, "hydrogen_bonds_accepted": 1, "angle_from_the_leaving_atom": 89}, {"atoms": "Si2–O3", "group": "OH", "length_ang": 1.665, "bond_order": 0.73, "charge": -0.92, "hydrogen_bonds_accepted": 0, "angle_from_the_leaving_atom": 86}, {"atoms": "Si2–O4", "group": "OH", "length_ang": 1.649, "bond_order": 0.76, "charge": -0.94, "hydrogen_bonds_accepted": 0, "angle_from_the_leaving_atom": 87}, {"atoms": "Si2–F7", "group": "F", "length_ang": 1.72, "bond_order": 0.49, "charge": -0.62, "hydrogen_bonds_accepted": 1, "angle_from_the_leaving_atom": 179}], "other_changing_bonds": [{"atoms": "N1–H21", "length_ang": 1.362, "bond_order": 0.37}, {"atoms": "F6–H22", "length_ang": 1.251, "bond_order": 0.32}, {"atoms": "O9–H21", "length_ang": 1.162, "bond_order": 0.48}, {"atoms": "O9–H22", "length_ang": 1.116, "bond_order": 0.52}]}, {"point": "intermediate 2", "what": "an adduct", "molecules": "SiH₈N₂O₂F⁺ + F⁻ + 3 H₂O", "free_energy_at_25_C_kJ_per_mol": {"ωB97M-V": -84.8, "PBE0-D3(BJ)": -81.2, "r²SCAN-D4": -92.8, "LC-ωPBE-D3(BJ)": -83.1, "CCSD(T)": -85.1, "ωB97M-V in C-PCM": -79.7}, "energy_without_thermal_terms_by_ωB97M-V_kJ_per_mol": -170.3, "centre": "Si2", "centre's_charge": 1.9, "centre's_neighbours": [{"atoms": "Si2–N5", "group": "NH₃, which leaves", "length_ang": 1.939, "bond_order": 0.45, "charge": -0.76, "hydrogen_bonds_accepted": 0}, {"atoms": "Si2–N1", "group": "NH₃", "length_ang": 1.944, "bond_order": 0.47, "charge": -0.77, "hydrogen_bonds_accepted": 0, "angle_from_the_leaving_atom": 173}, {"atoms": "Si2–O3", "group": "OH", "length_ang": 1.642, "bond_order": 0.76, "charge": -0.94, "hydrogen_bonds_accepted": 0, "angle_from_the_leaving_atom": 89}, {"atoms": "Si2–O4", "group": "OH", "length_ang": 1.632, "bond_order": 0.78, "charge": -0.96, "hydrogen_bonds_accepted": 0, "angle_from_the_leaving_atom": 89}, {"atoms": "Si2–F7", "group": "F", "length_ang": 1.645, "bond_order": 0.57, "charge": -0.61, "hydrogen_bonds_accepted": 0, "angle_from_the_leaving_atom": 87}]}, {"point": "saddle 3", "what": "Between the two ends of its descents, Si2–F7 forms.", "unstable_mode_per_cm": "152i", "that_mode_mostly_changes": ["Si2–F7"], "free_energy_at_25_C_kJ_per_mol": {"ωB97M-V": -48.0, "PBE0-D3(BJ)": -38.5, "r²SCAN-D4": -53.2, "LC-ωPBE-D3(BJ)": -42.6, "CCSD(T)": -46.2, "ωB97M-V in C-PCM": -40.7}, "energy_without_thermal_terms_by_ωB97M-V_kJ_per_mol": -134.1, "centre": "Si2", "centre's_charge": 1.89, "centre's_neighbours": [{"atoms": "Si2–N5", "group": "NH₃, which leaves", "length_ang": 1.929, "bond_order": 0.47, "charge": -0.76, "hydrogen_bonds_accepted": 0}, {"atoms": "Si2–N1", "group": "NH₃", "length_ang": 1.947, "bond_order": 0.46, "charge": -0.76, "hydrogen_bonds_accepted": 0, "angle_from_the_leaving_atom": 176}, {"atoms": "Si2–O3", "group": "OH", "length_ang": 1.682, "bond_order": 0.68, "charge": -0.95, "hydrogen_bonds_accepted": 0, "angle_from_the_leaving_atom": 90}, {"atoms": "Si2–O4", "group": "OH", "length_ang": 1.66, "bond_order": 0.74, "charge": -0.94, "hydrogen_bonds_accepted": 0, "angle_from_the_leaving_atom": 87}, {"atoms": "Si2–F6", "group": "F", "length_ang": 1.646, "bond_order": 0.56, "charge": -0.62, "hydrogen_bonds_accepted": 0, "angle_from_the_leaving_atom": 92}, {"atoms": "Si2–F7", "group": "F", "length_ang": 2.466, "bond_order": 0.13, "charge": -0.68, "hydrogen_bonds_accepted": 2, "angle_from_the_leaving_atom": 93}]}, {"point": "intermediate 3", "what": "an adduct", "molecules": "SiH₈N₂O₂F₂ + 3 H₂O", "free_energy_at_25_C_kJ_per_mol": {"ωB97M-V": -117.4, "PBE0-D3(BJ)": -105.1, "r²SCAN-D4": -118.8, "LC-ωPBE-D3(BJ)": -112.7, "CCSD(T)": -120.5, "ωB97M-V in C-PCM": -111.4}, "energy_without_thermal_terms_by_ωB97M-V_kJ_per_mol": -203.2, "centre": "Si2", "centre's_charge": 1.89, "centre's_neighbours": [{"atoms": "Si2–N5", "group": "NH₃, which leaves", "length_ang": 1.952, "bond_order": 0.44, "charge": -0.76, "hydrogen_bonds_accepted": 0}, {"atoms": "Si2–N1", "group": "NH₃", "length_ang": 1.949, "bond_order": 0.45, "charge": -0.75, "hydrogen_bonds_accepted": 0, "angle_from_the_leaving_atom": 175}, {"atoms": "Si2–O3", "group": "OH", "length_ang": 1.741, "bond_order": 0.58, "charge": -0.92, "hydrogen_bonds_accepted": 1, "angle_from_the_leaving_atom": 92}, {"atoms": "Si2–O4", "group": "OH", "length_ang": 1.738, "bond_order": 0.57, "charge": -0.9, "hydrogen_bonds_accepted": 1, "angle_from_the_leaving_atom": 91}, {"atoms": "Si2–F6", "group": "F", "length_ang": 1.703, "bond_order": 0.5, "charge": -0.65, "hydrogen_bonds_accepted": 0, "angle_from_the_leaving_atom": 88}, {"atoms": "Si2–F7", "group": "F", "length_ang": 1.714, "bond_order": 0.5, "charge": -0.65, "hydrogen_bonds_accepted": 0, "angle_from_the_leaving_atom": 88}]}, {"point": "saddle 4", "what": "Between the two ends of its descents, Si2–N5 breaks.", "unstable_mode_per_cm": "121i", "that_mode_mostly_changes": ["Si2–N5"], "free_energy_at_25_C_kJ_per_mol": {"ωB97M-V": -77.5, "PBE0-D3(BJ)": -64.0, "r²SCAN-D4": -77.1, "LC-ωPBE-D3(BJ)": -66.4, "CCSD(T)": -80.1, "ωB97M-V in C-PCM": -78.9}, "energy_without_thermal_terms_by_ωB97M-V_kJ_per_mol": -151.2, "centre": "Si2", "centre's_charge": 1.94, "centre's_neighbours": [{"atoms": "Si2–N5", "group": "NH₃, which leaves", "length_ang": 2.932, "bond_order": 0.09, "charge": -0.85, "hydrogen_bonds_accepted": 0}, {"atoms": "Si2–N1", "group": "NH₃", "length_ang": 1.907, "bond_order": 0.47, "charge": -0.77, "hydrogen_bonds_accepted": 0, "angle_from_the_leaving_atom": 80}, {"atoms": "Si2–O3", "group": "OH", "length_ang": 1.687, "bond_order": 0.67, "charge": -0.89, "hydrogen_bonds_accepted": 1, "angle_from_the_leaving_atom": 75}, {"atoms": "Si2–O4", "group": "OH", "length_ang": 1.678, "bond_order": 0.67, "charge": -0.9, "hydrogen_bonds_accepted": 1, "angle_from_the_leaving_atom": 171}, {"atoms": "Si2–F6", "group": "F", "length_ang": 1.686, "bond_order": 0.55, "charge": -0.63, "hydrogen_bonds_accepted": 0, "angle_from_the_leaving_atom": 90}, {"atoms": "Si2–F7", "group": "F", "length_ang": 1.657, "bond_order": 0.56, "charge": -0.61, "hydrogen_bonds_accepted": 0, "angle_from_the_leaving_atom": 71}]}, {"point": "the products' complex", "molecules": "SiH₆NO₃F + NH₄⁺ + F⁻ + 2 H₂O", "free_energy_at_25_C_kJ_per_mol": {"ωB97M-V": -123.6, "PBE0-D3(BJ)": -118.9, "r²SCAN-D4": -131.4, "LC-ωPBE-D3(BJ)": -122.9, "CCSD(T)": -124.4, "ωB97M-V in C-PCM": -117.5}, "energy_without_thermal_terms_by_ωB97M-V_kJ_per_mol": -204.7, "centre": "Si2", "centre's_charge": 1.91, "centre's_neighbours": [{"atoms": "Si2–N5", "group": "NH₄, which leaves", "length_ang": 3.967, "bond_order": 0, "charge": -0.63, "hydrogen_bonds_accepted": 0}, {"atoms": "Si2–N1", "group": "NH₃", "length_ang": 1.966, "bond_order": 0.42, "charge": -0.78, "hydrogen_bonds_accepted": 0}, {"atoms": "Si2–O3", "group": "OH", "length_ang": 1.674, "bond_order": 0.7, "charge": -0.93, "hydrogen_bonds_accepted": 0}, {"atoms": "Si2–O4", "group": "OH", "length_ang": 1.687, "bond_order": 0.67, "charge": -0.9, "hydrogen_bonds_accepted": 1}, {"atoms": "Si2–F6", "group": "F", "length_ang": 1.709, "bond_order": 0.51, "charge": -0.65, "hydrogen_bonds_accepted": 0}, {"atoms": "Si2–O9", "group": "OH", "length_ang": 1.653, "bond_order": 0.74, "charge": -0.94, "hydrogen_bonds_accepted": 0}], "imaginary_modes_counted_as_real_per_cm": ["10i"]}], "barrier": {"at_25_C_kJ_per_mol": {"ωB97M-V": 39.8, "PBE0-D3(BJ)": 42.7, "r²SCAN-D4": 41.7, "LC-ωPBE-D3(BJ)": 46.4, "CCSD(T)": 40.4, "ωB97M-V in C-PCM": 39.0}, "range_over_the_methods_kJ_per_mol": 7.4, "that_range_as_percent_of_ωB97M-V's_barrier": 19, "by_ωB97M-V_it_runs": "from intermediate 3 to saddle 4", "its_parts_by_ωB97M-V_kJ_per_mol": {"energy_in_a_vacuum": 16.9, "the_continuum": 35.1, "zero_point_energy": -9.7, "thermal_enthalpy": 2.2, "minus_T_times_entropy": -4.6}, "the_same_rise_by_the_structures'_B3LYP-D4_kJ_per_mol": 37.6}, "rates": [{"celsius": 25, "barrier_by_ωB97M-V_kJ_per_mol": 39.8, "log10_of_the_rate_per_second_with_1_mol_per_L_of_etchant_with_its_parts_together": {"ωB97M-V": 5.8, "PBE0-D3(BJ)": 5.3, "r²SCAN-D4": 5.5, "LC-ωPBE-D3(BJ)": 4.7, "CCSD(T)": 5.7, "ωB97M-V in C-PCM": 6.0}}, {"celsius": 80, "barrier_by_ωB97M-V_kJ_per_mol": 39.1, "log10_of_the_rate_per_second_with_1_mol_per_L_of_etchant_with_its_parts_together": {"ωB97M-V": 7.1, "PBE0-D3(BJ)": 6.5, "r²SCAN-D4": 6.8, "LC-ωPBE-D3(BJ)": 6.1, "CCSD(T)": 7.0, "ωB97M-V in C-PCM": 7.0}}], "another_path": {"mechanism": "associative: the centre takes a new group, and the bond breaks afterwards", "points": ["the reactants' complex", "saddle 1", "intermediate 1", "saddle 2", "intermediate 2", {"point": "saddle 5", "what": "Between the two ends of its descents, Si2–N5 breaks.", "unstable_mode_per_cm": "76i", "that_mode_mostly_changes": ["Si2–N5"], "free_energy_at_25_C_kJ_per_mol": {"ωB97M-V": -37.7, "PBE0-D3(BJ)": -36.1, "r²SCAN-D4": -49.1, "LC-ωPBE-D3(BJ)": -31.0, "CCSD(T)": -36.5, "ωB97M-V in C-PCM": -39.7}, "energy_without_thermal_terms_by_ωB97M-V_kJ_per_mol": -104.9, "centre": "Si2", "centre's_charge": 1.98, "centre's_neighbours": [{"atoms": "Si2–N5", "group": "NH₃, which leaves", "length_ang": 3.195, "bond_order": 0.05, "charge": -0.87, "hydrogen_bonds_accepted": 0}, {"atoms": "Si2–N1", "group": "NH₃", "length_ang": 1.835, "bond_order": 0.54, "charge": -0.81, "hydrogen_bonds_accepted": 0, "angle_from_the_leaving_atom": 177}, {"atoms": "Si2–O3", "group": "OH", "length_ang": 1.592, "bond_order": 0.86, "charge": -0.95, "hydrogen_bonds_accepted": 0, "angle_from_the_leaving_atom": 78}, {"atoms": "Si2–O4", "group": "OH", "length_ang": 1.599, "bond_order": 0.83, "charge": -0.94, "hydrogen_bonds_accepted": 0, "angle_from_the_leaving_atom": 73}, {"atoms": "Si2–F6", "group": "F", "length_ang": 1.595, "bond_order": 0.65, "charge": -0.57, "hydrogen_bonds_accepted": 0, "angle_from_the_leaving_atom": 77}]}, "the products' complex"], "barrier_at_25_C_kJ_per_mol": {"ωB97M-V": 47.1, "PBE0-D3(BJ)": 45.1, "r²SCAN-D4": 43.7, "LC-ωPBE-D3(BJ)": 52.2, "CCSD(T)": 48.6, "ωB97M-V in C-PCM": 40.0}}, "other_minima": [{"point": "intermediate 4", "what": "an adduct", "molecules": "SiH₉N₂O₃F + HF + 2 H₂O", "free_energy_at_25_C_kJ_per_mol": {"ωB97M-V": -77.4, "PBE0-D3(BJ)": -69.4, "r²SCAN-D4": -82.4, "LC-ωPBE-D3(BJ)": -77.0, "CCSD(T)": -76.9, "ωB97M-V in C-PCM": -73.6}, "energy_without_thermal_terms_by_ωB97M-V_kJ_per_mol": -161.6, "centre": "Si2", "centre's_charge": 1.85, "centre's_neighbours": [{"atoms": "Si2–N5", "group": "NH₃, which leaves", "length_ang": 1.957, "bond_order": 0.44, "charge": -0.75, "hydrogen_bonds_accepted": 0}, {"atoms": "Si2–N1", "group": "NH₃", "length_ang": 1.962, "bond_order": 0.43, "charge": -0.76, "hydrogen_bonds_accepted": 0, "angle_from_the_leaving_atom": 177}, {"atoms": "Si2–O3", "group": "OH", "length_ang": 1.792, "bond_order": 0.51, "charge": -0.81, "hydrogen_bonds_accepted": 1, "angle_from_the_leaving_atom": 91}, {"atoms": "Si2–O4", "group": "OH", "length_ang": 1.737, "bond_order": 0.58, "charge": -0.91, "hydrogen_bonds_accepted": 1, "angle_from_the_leaving_atom": 92}, {"atoms": "Si2–F6", "group": "F", "length_ang": 1.707, "bond_order": 0.5, "charge": -0.65, "hydrogen_bonds_accepted": 0, "angle_from_the_leaving_atom": 88}, {"atoms": "Si2–O9", "group": "OH", "length_ang": 1.729, "bond_order": 0.61, "charge": -0.96, "hydrogen_bonds_accepted": 0, "angle_from_the_leaving_atom": 91}]}, {"point": "intermediate 5", "what": "an adduct", "molecules": "SiH₉N₂O₃F + HF + 2 H₂O", "free_energy_at_25_C_kJ_per_mol": {"ωB97M-V": -75.7, "PBE0-D3(BJ)": -67.7, "r²SCAN-D4": -81.5, "LC-ωPBE-D3(BJ)": -76.6, "CCSD(T)": -73.2, "ωB97M-V in C-PCM": -70.2}, "energy_without_thermal_terms_by_ωB97M-V_kJ_per_mol": -152.0, "centre": "Si2", "centre's_charge": 1.85, "centre's_neighbours": [{"atoms": "Si2–N5", "group": "NH₃, which leaves", "length_ang": 1.959, "bond_order": 0.45, "charge": -0.75, "hydrogen_bonds_accepted": 0}, {"atoms": "Si2–N1", "group": "NH₃", "length_ang": 1.943, "bond_order": 0.45, "charge": -0.76, "hydrogen_bonds_accepted": 0, "angle_from_the_leaving_atom": 177}, {"atoms": "Si2–O3", "group": "OH", "length_ang": 1.701, "bond_order": 0.64, "charge": -0.97, "hydrogen_bonds_accepted": 0, "angle_from_the_leaving_atom": 93}, {"atoms": "Si2–O4", "group": "OH", "length_ang": 1.743, "bond_order": 0.58, "charge": -0.9, "hydrogen_bonds_accepted": 1, "angle_from_the_leaving_atom": 91}, {"atoms": "Si2–F6", "group": "F", "length_ang": 1.721, "bond_order": 0.49, "charge": -0.65, "hydrogen_bonds_accepted": 0, "angle_from_the_leaving_atom": 89}, {"atoms": "Si2–O9", "group": "OH₂", "length_ang": 1.827, "bond_order": 0.48, "charge": -0.79, "hydrogen_bonds_accepted": 0, "angle_from_the_leaving_atom": 89}]}], "ways_into_side_wells": [{"from": "intermediate 2", "to": "intermediate 5", "point": "saddle 6", "what": "Between the two ends of its descents, Si2–O9 forms.", "unstable_mode_per_cm": "79i", "that_mode_mostly_changes": ["Si2–O9"], "free_energy_at_25_C_kJ_per_mol": {"ωB97M-V": -49.0, "PBE0-D3(BJ)": -41.5, "r²SCAN-D4": -55.5, "LC-ωPBE-D3(BJ)": -45.7, "CCSD(T)": -45.8, "ωB97M-V in C-PCM": -44.1}, "energy_without_thermal_terms_by_ωB97M-V_kJ_per_mol": -132.4, "centre": "Si2", "centre's_charge": 1.9, "centre's_neighbours": [{"atoms": "Si2–N5", "group": "NH₃, which leaves", "length_ang": 1.923, "bond_order": 0.48, "charge": -0.77, "hydrogen_bonds_accepted": 0}, {"atoms": "Si2–N1", "group": "NH₃", "length_ang": 1.923, "bond_order": 0.47, "charge": -0.76, "hydrogen_bonds_accepted": 0, "angle_from_the_leaving_atom": 165}, {"atoms": "Si2–O3", "group": "OH", "length_ang": 1.648, "bond_order": 0.75, "charge": -0.94, "hydrogen_bonds_accepted": 0, "angle_from_the_leaving_atom": 93}, {"atoms": "Si2–O4", "group": "OH", "length_ang": 1.663, "bond_order": 0.7, "charge": -0.93, "hydrogen_bonds_accepted": 0, "angle_from_the_leaving_atom": 97}, {"atoms": "Si2–F6", "group": "F", "length_ang": 1.662, "bond_order": 0.55, "charge": -0.62, "hydrogen_bonds_accepted": 0, "angle_from_the_leaving_atom": 85}, {"atoms": "Si2–O9", "group": "OH₂", "length_ang": 2.791, "bond_order": 0.08, "charge": -0.81, "hydrogen_bonds_accepted": 0, "angle_from_the_leaving_atom": 90}]}, {"from": "intermediate 5", "to": "intermediate 4", "point": "saddle 7", "what": "Between the two ends of its descents, H14 moves from O10 to F7 and H18 moves from O9 to O10.", "unstable_mode_per_cm": "615i", "that_mode_mostly_changes": ["O9–H18", "O10–H18"], "free_energy_at_25_C_kJ_per_mol": {"ωB97M-V": -54.0, "PBE0-D3(BJ)": -49.4, "r²SCAN-D4": -65.1, "LC-ωPBE-D3(BJ)": -56.8, "CCSD(T)": -48.2, "ωB97M-V in C-PCM": -47.9}, "energy_without_thermal_terms_by_ωB97M-V_kJ_per_mol": -130.6, "centre": "Si2", "centre's_charge": 1.85, "centre's_neighbours": [{"atoms": "Si2–N5", "group": "NH₃, which leaves", "length_ang": 1.947, "bond_order": 0.44, "charge": -0.76, "hydrogen_bonds_accepted": 0}, {"atoms": "Si2–N1", "group": "NH₃", "length_ang": 1.955, "bond_order": 0.45, "charge": -0.77, "hydrogen_bonds_accepted": 0, "angle_from_the_leaving_atom": 175}, {"atoms": "Si2–O3", "group": "OH", "length_ang": 1.733, "bond_order": 0.6, "charge": -0.96, "hydrogen_bonds_accepted": 0, "angle_from_the_leaving_atom": 91}, {"atoms": "Si2–O4", "group": "OH", "length_ang": 1.716, "bond_order": 0.63, "charge": -0.98, "hydrogen_bonds_accepted": 0, "angle_from_the_leaving_atom": 89}, {"atoms": "Si2–F6", "group": "F", "length_ang": 1.71, "bond_order": 0.49, "charge": -0.66, "hydrogen_bonds_accepted": 0, "angle_from_the_leaving_atom": 88}, {"atoms": "Si2–O9", "group": "OH", "length_ang": 1.845, "bond_order": 0.46, "charge": -0.79, "hydrogen_bonds_accepted": 1, "angle_from_the_leaving_atom": 88}], "other_changing_bonds": [{"atoms": "F7–H14", "length_ang": 1.416, "bond_order": 0.21}, {"atoms": "O9–H18", "length_ang": 1.224, "bond_order": 0.41}, {"atoms": "O10–H14", "length_ang": 1.041, "bond_order": 0.63}, {"atoms": "O10–H18", "length_ang": 1.192, "bond_order": 0.44}], "other_imaginary_modes_counted_as_real_per_cm": ["17i"]}, {"from": "intermediate 4", "to": "an adduct", "point": "saddle 8", "what": "Between the two ends of its descents, Si2–F7 breaks.", "unstable_mode_per_cm": "116i", "that_mode_mostly_changes": ["Si2–F7"], "free_energy_at_25_C_kJ_per_mol": {"ωB97M-V": -31.2, "PBE0-D3(BJ)": -19.9, "r²SCAN-D4": -34.6, "LC-ωPBE-D3(BJ)": -28.4, "CCSD(T)": -26.5, "ωB97M-V in C-PCM": -17.3}, "energy_without_thermal_terms_by_ωB97M-V_kJ_per_mol": -107.1, "centre": "Si2", "centre's_charge": 1.84, "centre's_neighbours": [{"atoms": "Si2–N5", "group": "NH₃, which leaves", "length_ang": 1.95, "bond_order": 0.46, "charge": -0.76, "hydrogen_bonds_accepted": 0}, {"atoms": "Si2–N1", "group": "NH₃", "length_ang": 1.942, "bond_order": 0.46, "charge": -0.76, "hydrogen_bonds_accepted": 0, "angle_from_the_leaving_atom": 167}, {"atoms": "Si2–O3", "group": "OH", "length_ang": 1.691, "bond_order": 0.67, "charge": -0.94, "hydrogen_bonds_accepted": 0, "angle_from_the_leaving_atom": 89}, {"atoms": "Si2–O4", "group": "OH", "length_ang": 1.671, "bond_order": 0.68, "charge": -0.94, "hydrogen_bonds_accepted": 0, "angle_from_the_leaving_atom": 96}, {"atoms": "Si2–F7", "group": "F", "length_ang": 2.398, "bond_order": 0.15, "charge": -0.61, "hydrogen_bonds_accepted": 2, "angle_from_the_leaving_atom": 80}, {"atoms": "Si2–O9", "group": "OH", "length_ang": 1.692, "bond_order": 0.67, "charge": -0.88, "hydrogen_bonds_accepted": 1, "angle_from_the_leaving_atom": 91}]}], "net_reaction": {"about": "That bond's reaction with the neutral reagent, between separate molecules in the continuum with no explicit water, each at 1 mol/L but for water, which is pure. Against eight measured equilibria, ωB97M-V's net reactions are 28 kJ/mol (109%) too favourable for the four in which HF replaces a borate's OH, and 6 (47%) off on average for the rest. Against the NBS tables (Wagman et al., J. Phys. Chem. Ref. Data 11, Suppl. 2, 1982), ωB97M-V in SMD hydrates a lone HF 14 kJ/mol (43%) too weakly, and a water 4 kJ/mol (16%) too strongly, which by itself makes the side with HF too high.", "smiles": "F + N[Si](N)(O)O >> N + N[Si](O)(O)F", "free_energy_at_25_C_kJ_per_mol": {"ωB97M-V": -86.0, "PBE0-D3(BJ)": -82.2, "r²SCAN-D4": -90.5, "LC-ωPBE-D3(BJ)": -82.2, "CCSD(T)": -85.8, "ωB97M-V in C-PCM": -88.7}, "energy_without_thermal_terms_by_ωB97M-V_kJ_per_mol": -83.3}, "other_saddles_or_held_points": {"about": "These are the structures' own B3LYP-D4 energies, with no thermal terms, above the reactants' complex. None is on the paths above.", "list": [{"between": ["intermediate 2", "an adduct"], "is_a_saddle": true, "energy_kJ_per_mol": -17.8, "changing_bonds_ang": ["O–H 1.28", "F–H 1.22", "O–H 1.14", "O–H 1.15"]}, {"between": ["the products' complex", "intermediate 4"], "is_a_saddle": true, "energy_kJ_per_mol": -1.0, "changing_bonds_ang": ["Si–N 2.94"]}, {"between": ["the reactants' complex", "intermediate 2"], "is_a_saddle": true, "energy_kJ_per_mol": 24.3, "changing_bonds_ang": ["Si–F 2.48"]}, {"between": ["the reactants' complex", "an adduct"], "is_a_saddle": true, "energy_kJ_per_mol": 31.4, "changing_bonds_ang": ["Si–O 2.58", "O–H 1.10", "F–H 1.27"]}, {"between": ["the reactants' complex", "an adduct"], "is_a_saddle": true, "energy_kJ_per_mol": 34.0, "changing_bonds_ang": ["Si–F 2.30"]}]}, "starts_in_the_search": 8674, "series": ["Si–NH₂, with NH₂ or OH on the centre, in which what changes is the number of OH groups on the centre", "Si(NH₂)(OH)₂–NH₂ with each etchant"], "structures_ang": {"the separate cluster": ["N -1.105 -0.636 -1.033", "Si 0.102 0.155 -0.137", "N -0.211 -0.137 1.510", "O 1.692 -0.255 -0.388", "O 0.032 1.710 -0.703", "H -1.386 -1.586 -0.805", "H -1.252 -0.430 -2.019", "H -1.145 -0.020 1.897", "H 0.505 0.013 2.217", "H 1.991 -1.107 -0.038", "H 0.778 2.294 -0.502"], "the reactants' complex": ["N -0.866 2.585 -1.792", "Si -0.608 1.076 -1.101", "O -0.393 -0.039 -2.261", "O -1.762 0.763 -0.009", "N 0.961 1.043 -0.140", "F -1.606 -1.574 1.093", "F -0.190 -1.213 2.894", "O 0.565 1.411 2.652", "O -0.321 -2.461 -1.038", "O 2.103 -1.573 -0.082", "H -1.217 3.369 -1.247", "H -0.360 2.891 -2.620", "H -0.343 -0.985 -1.965", "H -1.759 -0.118 0.460", "H 1.664 1.683 -0.529", "H 1.410 0.095 -0.121", "H -0.827 -1.396 2.087", "H 0.267 0.490 2.822", "H 0.819 1.312 0.862", "H -0.196 1.965 2.882", "H -0.875 -2.292 -0.235", "H -0.614 -3.307 -1.410", "H 1.332 -2.045 -0.473", "H 2.817 -1.677 -0.728"], "saddle 1": ["N -1.751 1.407 -0.776", "Si -0.369 0.443 -0.735", "O 0.163 -0.157 0.686", "O 0.852 0.681 -1.803", "N -1.010 -1.101 -1.525", "F 0.166 3.316 2.123", "F 0.586 2.579 0.001", "O 1.042 -3.043 -1.535", "O -0.583 0.911 2.986", "O 2.213 -1.983 0.713", "H -2.681 1.011 -0.889", "H -1.763 2.354 -0.411", "H 1.548 -2.739 -0.741", "H 1.382 1.473 -1.619", "H -0.265 -1.842 -1.573", "H -1.336 -0.949 -2.487", "H -0.373 1.856 2.788", "H 0.376 2.971 1.090", "H 2.148 -2.551 1.495", "H 1.652 -2.931 -2.281", "H -1.542 0.885 3.127", "H -0.156 0.229 1.554", "H 1.498 -1.312 0.819", "H -1.798 -1.511 -1.009"], "intermediate 1": ["N -0.150 1.467 -0.347", "Si -1.369 0.345 0.207", "O -2.888 0.847 0.690", "O -0.957 -1.265 0.396", "N -0.797 0.580 2.049", "F 2.743 -1.504 0.119", "F -1.895 0.088 -1.434", "O -0.114 -1.169 -3.140", "O 1.795 -0.085 -1.521", "O 1.980 -0.248 2.416", "H 0.268 2.111 0.324", "H -0.381 1.983 -1.196", "H -3.545 0.873 -0.021", "H -1.079 -1.813 -0.392", "H -1.341 -0.018 2.679", "H -0.922 1.539 2.386", "H 2.291 -0.708 1.605", "H -0.845 -0.778 -2.617", "H -0.248 -2.127 -3.081", "H 1.217 -0.582 -2.157", "H 1.144 0.520 -1.039", "H 2.306 -0.884 -0.641", "H 2.586 0.499 2.525", "H 0.200 0.328 2.190"], "saddle 2": ["N 0.520 1.545 0.107", "Si -0.922 0.719 0.764", "O -2.244 1.609 1.246", "O -0.791 -0.893 1.084", "N -0.219 1.019 2.577", "F 2.193 -1.123 -2.290", "F -1.532 0.498 -0.828", "O -0.389 -1.163 -2.774", "O 2.432 -0.079 -0.179", "O -1.351 -2.799 -0.808", "H 0.899 2.303 0.681", "H 0.365 1.928 -0.828", "H -2.919 1.732 0.562", "H -1.027 -1.542 0.377", "H -0.835 0.588 3.273", "H -0.144 2.010 2.830", "H -0.973 -2.339 -1.601", "H -0.746 -0.434 -2.233", "H 0.592 -1.137 -2.619", "H 3.264 0.420 -0.163", "H 1.560 0.677 -0.044", "H 2.342 -0.567 -1.179", "H -0.783 -3.572 -0.667", "H 0.707 0.602 2.714"], "intermediate 2": ["N 0.550 -0.500 1.010", "Si 0.640 1.238 0.144", "O 1.738 0.745 -0.973", "O -0.964 1.316 -0.150", "N 0.829 3.049 -0.522", "F -2.473 -0.712 0.060", "F 1.215 1.809 1.575", "O -0.902 -2.411 -1.086", "O -1.956 -0.857 2.614", "O 1.668 -1.820 -1.854", "H 0.268 -1.259 0.377", "H 1.456 -0.768 1.406", "H -1.563 0.511 -0.056", "H -2.259 -0.809 1.667", "H -1.562 -1.789 -0.660", "H 0.263 3.721 0.006", "H -0.136 -0.518 1.783", "H 1.772 -0.208 -1.250", "H 1.797 3.383 -0.482", "H 0.733 -2.074 -1.658", "H 0.533 3.121 -1.501", "H -2.337 -0.075 3.040", "H -1.046 -3.273 -0.670", "H 1.736 -1.820 -2.821"], "saddle 3": ["N -1.501 0.676 1.333", "Si -1.238 -0.621 -0.095", "O -1.078 -1.842 1.050", "O -0.648 0.546 -1.117", "N -0.856 -1.888 -1.499", "F -2.858 -0.698 -0.377", "F 1.100 -0.588 0.685", "O 2.101 -2.057 -1.190", "O 0.137 2.983 -0.120", "O 1.959 1.713 1.442", "H -0.618 0.888 1.808", "H -1.889 1.571 1.017", "H -0.174 -1.831 1.407", "H 0.568 3.516 -0.805", "H 2.553 -1.489 -1.831", "H -1.322 -2.786 -1.345", "H -2.135 0.306 2.047", "H 1.691 0.794 1.147", "H -1.140 -1.545 -2.422", "H 1.821 -1.447 -0.451", "H 0.161 -2.077 -1.551", "H -0.399 1.434 -0.766", "H 0.876 2.634 0.443", "H 2.890 1.806 1.191"], "intermediate 3": ["N -1.296 0.851 -0.138", "Si -0.841 -1.038 0.005", "O -0.103 -1.025 -1.572", "O 0.693 -0.702 0.749", "N -0.554 -2.958 0.207", "F -1.551 -1.046 1.552", "F -2.372 -1.390 -0.681", "O 1.041 1.467 2.280", "O 1.588 1.066 -2.240", "O 1.251 2.853 -0.068", "H 1.859 1.360 2.788", "H -1.877 1.036 -0.960", "H -0.729 -1.191 -2.290", "H 1.417 -0.640 0.111", "H 1.215 2.456 0.838", "H -1.383 -3.505 -0.042", "H -1.826 1.177 0.676", "H 1.458 1.704 -1.508", "H -0.312 -3.205 1.171", "H 0.923 0.610 1.784", "H 0.211 -3.290 -0.387", "H 0.981 0.318 -2.027", "H -0.470 1.457 -0.214", "H 0.679 3.634 -0.035"], "saddle 4": ["N -0.965 -0.491 -0.821", "Si -0.601 1.273 -0.195", "O 0.939 0.719 0.216", "O -1.620 1.087 1.125", "N 0.909 1.290 -2.709", "F -0.141 2.872 0.081", "F -1.582 1.798 -1.423", "O -1.017 -0.876 2.978", "O 2.245 -1.681 0.152", "O -0.192 -2.712 1.051", "H -0.709 -1.251 -0.165", "H -0.437 -0.648 -1.686", "H 1.548 1.422 0.482", "H -1.790 1.896 1.631", "H -1.837 -1.127 3.430", "H 0.410 1.227 -3.599", "H -1.955 -0.614 -1.054", "H 1.828 -0.785 0.159", "H 1.752 0.719 -2.802", "H -1.278 -0.163 2.349", "H 1.226 2.258 -2.627", "H 0.735 -2.461 0.840", "H 2.979 -1.622 0.782", "H -0.449 -2.133 1.804"], "the products' complex": ["N 0.975 -0.743 -0.442", "Si 0.190 -0.094 -2.125", "O 1.372 -1.014 -2.874", "O -1.241 -0.820 -1.604", "N -2.408 -0.004 0.871", "F -0.511 0.348 -3.619", "F -0.078 0.468 1.973", "O 1.213 2.361 0.750", "O 0.474 1.486 -1.735", "O 1.253 -1.368 3.293", "H 0.751 1.678 1.308", "H 1.977 -0.536 -0.396", "H 1.325 -0.993 -3.841", "H -1.522 0.223 1.415", "H 2.153 2.277 0.969", "H -2.113 -0.344 -0.069", "H 0.554 -0.348 0.416", "H 0.735 -0.657 2.833", "H -2.990 0.833 0.770", "H -1.948 -0.778 -2.265", "H -2.948 -0.731 1.352", "H 0.890 -1.761 -0.373", "H 0.811 1.744 -0.843", "H 1.088 -1.226 4.236"], "saddle 5": ["N -1.656 0.928 1.639", "Si -1.498 -0.284 0.270", "O -0.488 -1.388 0.811", "O -1.187 0.608 -1.020", "N -1.331 -2.292 -2.210", "F -2.982 -0.862 0.180", "F 1.814 -0.762 1.386", "O 2.742 -0.354 -1.036", "O 1.095 1.847 -1.059", "O 1.058 1.706 1.746", "H -0.713 1.354 1.825", "H -2.302 1.699 1.427", "H 0.494 -1.158 1.061", "H 1.733 1.098 -1.178", "H 2.415 -1.073 -1.598", "H -0.321 -2.136 -2.183", "H -1.971 0.507 2.523", "H 1.469 0.798 1.721", "H -1.467 -3.269 -2.480", "H 2.433 -0.582 -0.118", "H -1.691 -1.726 -2.981", "H -0.303 1.106 -1.090", "H 1.166 2.049 -0.100", "H 1.491 2.187 2.466"], "intermediate 4": ["N 2.629 0.090 0.671", "Si 0.677 0.196 0.844", "O 0.543 -1.058 -0.430", "O 0.584 1.400 -0.403", "N -1.266 0.204 1.073", "F 0.753 -1.091 1.964", "F -0.942 -2.898 -0.478", "O -2.799 -0.984 -1.434", "O 0.846 1.395 2.079", "O -1.245 1.121 -2.389", "H -2.212 -1.735 -1.224", "H 3.057 -0.363 1.484", "H 0.539 -0.696 -1.328", "H -0.257 -2.083 -0.423", "H -2.217 -0.307 -1.853", "H -1.795 -0.182 0.280", "H 2.926 -0.441 -0.153", "H -0.742 0.977 -3.204", "H -1.603 1.160 1.213", "H 0.656 2.305 -0.069", "H -1.548 -0.329 1.901", "H 3.049 1.021 0.597", "H 0.927 1.025 2.968", "H -0.561 1.274 -1.685"], "intermediate 5": ["N 0.141 0.283 2.587", "Si -0.421 -0.011 0.751", "O 1.207 -0.176 0.291", "O -0.591 -1.719 1.053", "N -1.074 -0.234 -1.082", "F -2.047 0.253 1.252", "F 0.887 2.969 -1.125", "O 0.106 -3.215 -1.094", "O -0.363 1.795 0.478", "O 1.978 0.810 -2.254", "H -0.109 -2.728 -0.257", "H 0.506 1.229 2.734", "H 1.465 0.116 -0.606", "H -1.217 2.235 0.597", "H 1.066 -3.125 -1.190", "H -0.797 0.528 -1.708", "H 0.886 -0.369 2.849", "H 1.589 1.673 -1.978", "H -0.722 -1.106 -1.492", "H -1.470 -1.965 1.375", "H -2.097 -0.284 -1.114", "H -0.622 0.150 3.257", "H 0.289 2.399 -0.353", "H 1.408 0.493 -2.971"], "saddle 6": ["N 0.105 -0.375 2.780", "Si -0.096 -1.024 0.982", "O 1.442 -0.510 0.684", "O 0.014 -2.645 1.334", "N -0.504 -1.212 -0.888", "F -1.708 -0.660 1.161", "F 0.688 2.485 -1.514", "O -1.239 1.089 -2.522", "O -0.388 1.743 0.754", "O 2.283 0.482 -1.670", "H -2.077 1.504 -2.267", "H 0.048 0.650 2.777", "H 1.732 -0.230 -0.222", "H -1.333 1.917 0.637", "H -0.529 1.701 -2.177", "H -0.763 -0.332 -1.381", "H 1.016 -0.624 3.178", "H 1.685 1.288 -1.670", "H 0.275 -1.621 -1.413", "H -0.803 -3.103 1.577", "H -1.300 -1.845 -1.015", "H -0.616 -0.718 3.422", "H 0.034 2.065 -0.088", "H 2.036 -0.023 -2.458"], "saddle 7": ["N -0.339 1.982 -1.000", "Si 0.940 0.506 -0.913", "O 2.300 1.562 -1.107", "O 0.977 0.510 0.803", "N 2.110 -1.050 -0.913", "F 0.843 0.376 -2.616", "F -1.323 1.700 1.639", "O -1.802 -2.361 2.684", "O -0.500 -0.647 -0.878", "O -2.202 -0.430 0.821", "H -0.864 -2.411 2.930", "H -1.047 1.847 -1.727", "H 2.632 1.862 -0.251", "H -1.914 0.475 1.247", "H -2.012 -3.246 2.345", "H 2.792 -0.998 -0.151", "H 0.133 2.866 -1.205", "H -1.378 -0.576 -0.027", "H 2.642 -1.125 -1.785", "H 0.205 0.929 1.239", "H 1.598 -1.928 -0.795", "H -0.838 2.096 -0.099", "H -0.895 -0.805 -1.748", "H -2.060 -1.136 1.505"], "saddle 8": ["N 0.999 -1.715 0.403", "Si -0.099 -0.775 -0.893", "O -1.391 -1.799 -0.518", "O 0.521 -1.535 -2.246", "N -1.330 0.396 -1.850", "F -0.022 -0.164 2.939", "F -1.147 0.316 0.968", "O 2.230 1.179 1.735", "O 0.988 0.505 -0.693", "O -0.699 2.970 0.644", "H 1.588 0.785 2.352", "H 0.797 -1.446 1.374", "H -1.946 -1.474 0.206", "H -0.562 0.065 2.083", "H 1.852 0.958 0.856", "H -0.877 1.029 -2.517", "H 2.000 -1.548 0.259", "H -0.862 2.011 0.778", "H -2.004 -0.161 -2.383", "H 0.047 -2.328 -2.535", "H -1.877 0.980 -1.208", "H 0.846 -2.725 0.341", "H 0.717 1.386 -0.987", "H 0.230 3.088 0.893"]}, "run_times": ["search by a learned potential (OrbMol-v2) plus a model of solvation (24 atoms): 975 s on 32 vCPUs (AMD EPYC).", "convergence of saddles, with the descents to their ends, by B3LYP-D4 in C-PCM water, in PySCF, 13 runs (24 atoms): 230 to 552 s each on 8 vCPUs (AMD EPYC, Intel Xeon).", "relaxation of the lowest candidates by B3LYP-D4 in C-PCM water, in PySCF, 9 runs (24 atoms): 36 to 272 s each on 8 vCPUs (AMD EPYC, Intel Xeon).", "vibrations by B3LYP-D4 in C-PCM water, in PySCF, 15 runs (24 atoms): 433 to 1,208 s each on 16 vCPUs (AMD EPYC, Intel Xeon).", "def2-TZVPD single points in PySCF, in four functionals in SMD water, and in ωB97M-V also in C-PCM and a vacuum, 24 runs (2 to 24 atoms): 11 to 777 s each on 4 vCPUs (AMD EPYC, Intel Xeon).", "search by a learned potential (OrbMol-v2) plus a model of solvation, 3 runs (11 to 13 atoms): 59 to 165 s each on 16 vCPUs (AMD EPYC, Intel Xeon).", "relaxation of the lowest candidates by B3LYP-D4 in C-PCM water, in PySCF, 6 runs (2 to 13 atoms): 12 to 132 s each on 4 vCPUs (AMD EPYC, Intel Xeon).", "vibrations by B3LYP-D4 in C-PCM water, in PySCF, 6 runs (2 to 13 atoms): 7 to 180 s each on 4 vCPUs (AMD EPYC).", "search by a learned potential (OrbMol-v2) plus a model of solvation, 3 runs (2 to 9 atoms): 11 to 216 s each on 4 vCPUs (AMD EPYC)."]}